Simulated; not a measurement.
{"formula": "TcI4", "space_group": "P2/c", "property": "refractive index and optical absorption", "method": {"name": "r²SCAN+rVV10 by independent particles, moved to HSE06's gap, without excitons, local fields, phonons or spin–orbit coupling", "program": "dft", "known_error": "We have no test on magnets, and in our tests on 54 other crystals with direct gaps over 1.2 eV, it missed the refractive index measured below the gap by 3% on average."}, "notes": ["In a magnet one shift for all transitions is crude, and those within an ion's own shell, which colour many such crystals, are missing. Local fields would lower the index and the absorption most for light polarised perpendicular to its chains. If p, d or f levels of I form a band edge, spin–orbit coupling mixes them, which can brighten a weak or forbidden transition, though not one that parity forbids, and can shrink the spread between polarisations.", "Spin–orbit coupling, which is left out, may change the gap and this spectrum.", "The onsets share the error of HSE06's gap. In our one test on a magnet of a 4d or 5d metal HSE06's gap was about 2 eV wider than the measured one, and in 44 magnetic insulators of 3d metals it missed by 0.7 eV on average.", "The remaining notes are on the crystal's structure and ground state.", "Without a U, the gap in r²SCAN+rVV10 of a compound with moments on an open d shell can be several times too narrow.", "With spin–orbit coupling a gap in r²SCAN+rVV10 is usually too narrow, so it needn't be nearer the real one than the gap without.", "r²SCAN+rVV10 can choose the wrong magnetic order, or give one to a crystal that really has none."], "caution": "The crystal's structure or ground state is in some doubt; see the notes after the results.", "structure": {"cell": {"a": 6.922, "b": 8.047, "c": 6.843, "beta": 108.08}, "sites": [["Tc", "2e", 0, 0.1409, 0.25], ["I", "4g", 0.2327, 0.116, 0.9934], ["I", "4g", 0.2504, 0.3644, 0.4721]], "relaxed_in": "r²SCAN+rVV10", "starting_structure": "a calculated one from the Alexandria database"}, "values": {"refractive_index_at_long_wavelengths": 2.9, "electronic_permittivity": 8.41, "refractive_index_at_589_nm": 3.39, "refractive_index_at_589_nm_by_polarisation": {"along b": 3.07, "at 28° from c": 3.04, "at 46° from a": 3.98}, "birefringence_at_long_wavelengths": 0.138, "birefringence_at_589_nm": 0.943, "abbe_number": null, "onset_of_direct_absorption_at_1_per_μm_eV": 1.5, "onset_above_band_gap_eV": 0.04, "onset_of_direct_absorption_at_10_per_μm_eV": 1.75, "direct_absorption_at_589_nm_per_μm": 34, "efficiency_of_an_ideal_solar_cell_0.5_μm_thick_by_direct_absorption_percent": 31.1}, "ground_state": {"method": "r²SCAN+rVV10", "program": "dft", "energy_above_hull_meV_per_atom": 0, "magnetic_order": "antiferromagnetic"}, "notes_on_the_results": {"notes": ["Every transition is moved up by 0.56 eV, which makes the least direct gap 1.45 eV, as in HSE06. That is also its band gap.", "The transition across r²SCAN+rVV10's least direct gap is weak: its Kane energy 2|p|²/m is 0.10 eV, as a mean over polarisations. The first transition at that point whose mean Kane energy is 1 eV or more lies 1.94 eV higher.", "Some polarisation reaches 1 per μm at 1.47 eV, and at 1.59 eV all of them do, a spread of 0.12 eV. The first polarisation lies nearly perpendicular to the ab plane and the last at 4° from a, 78° apart.", "Up to 8 eV, the mean ε₂, smoothed by 0.1 eV, has peaks of 10 at 2.1 eV and 7.6 at 3.0 eV.", "Light of 589 nm lies above the direct gap, so the index there is the real part of a complex one, which we haven't tested and which can change fast with the wavelength. The mean index doesn't rise from 656 nm to 486, where it is 3.89 and 2.88, so it has no Abbe number.", "Sunlight (AM1.5G) offers 30.7 mA/cm² above the band gap of 1.45 eV, of which a film 500 nm thick on a mirror, with no reflection at its front, absorbs 29.2. With only the radiative loss of a perfect absorber with that gap, a film's efficiency would be 31.1%.", "The remaining notes are on the crystal's structure and ground state.", "The ground state's band edges weren't searched for again with spin–orbit coupling, so its gap with that may be too wide."]}, "run_times": {"this_property": ["HSE06 single point with band energies (20 atoms, 12 k-points, bands at 6 k-points, spin-polarised): 2.3 min on 32 vCPUs (Intel Xeon).", "r²SCAN+rVV10 single point with independent-particle optics (20 atoms, 75 k-points, 309 bands, k·p interpolation between the k-points, spin-polarised): 2.1 min on 16 vCPUs (AMD EPYC).", "r²SCAN+rVV10 single point with independent-particle optics (20 atoms, 75 k-points, 1 k-point for the optics, 54 empty bands, spin-polarised): 1.7 min on 16 vCPUs (AMD EPYC).", "Together these used 2.2 vCPU-hours."]}}